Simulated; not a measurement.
{"formula": "MgInSb", "space_group": "Pnma", "property": "lattice thermal conductivity", "of": {"temperature_K": 300}, "method": {"name": "the phonons' Boltzmann equation with three-phonon, four-phonon and isotope scattering, and wave-like tunnelling between branches, on forces from r²SCAN+rVV10", "program": "The DFT code, phono3py 4.13 and FourPhonon 1.3, with our own scripts for the force constants", "known_error": "In our test of r²SCAN near 300 K on 7 crystals with such strongly damped phonons, it was typically a factor of 1.4 from the measured value, and mostly too low."}, "notes": ["The crystal is taken as perfectly ordered, and any mixing of its elements on one kind of site, as in a solid solution, would usually lower the conductivity, and greatly if their masses differ widely.", "The conductivity is a mean over directions, for the perfect lattice as it is at 0 K, whether or not that survives to this temperature.", "The force constants were fitted to the forces in 118 randomly displaced supercells, with Born charges found by perturbation theory with r²SCAN.", "The strongest bonds set the cubic forces' share, which says little of a loosely held atom.", "The carriers' medians are weighted by the heat that each mode carries, and that of the free path needn't be the product of the other two. These medians follow whichever modes still carry the heat, so more scattering can raise them.", "Branches are counted from the lowest at each wavevector.", "The phonons' mesh has 637 wavevectors, and a listed mode's share of the heat is that of all its equivalent wavevectors together. The modes nearest Γ also stand for the longer waves that the mesh misses, so their shares, and those of the lowest frequencies, depend on the mesh. The four-phonon rates are sampled at random, so the lifetime and share of a mode that is scattered mostly that way can be far off.", "Tunnelling between branches is in the conductivity, and is left out of the shares of the heat and of the medians.", "Wavevectors q are in the reciprocal axes of the conventional cell.", "The values leave out spin–orbit coupling."], "caution": "Some of these results are doubtful; see the notes after them.", "structure": {"cell": {"a": 9.258, "b": 4.748, "c": 7.586}, "sites": [["Mg", "4c", 0.1295, 0.25, 0.0726], ["In", "4c", 0.0554, 0.25, 0.6145], ["Sb", "4c", 0.3204, 0.25, 0.3654]], "relaxed_in": "r²SCAN+rVV10", "starting_structure": "a calculated one from the Alexandria database"}, "values": {"conductivity_W_per_m_K": 0.58, "conductivity_by_axis_W_per_m_K": {"a": 0.49, "b": 0.62, "c": 0.62}, "isotopically_pure_conductivity_W_per_m_K": 0.58, "conductivity_in_100_nm_grains_W_per_m_K": 0.48, "conductivity_by_axis_within_one_100_nm_grain_W_per_m_K": {"a": 0.38, "b": 0.56, "c": 0.51}, "frequency_below_which_heat_is_carried_in_100_nm_grains_cm-1": {"50%": 33, "90%": 113}, "percent_of_heat_by_the_lowest_three_branches_in_100_nm_grains": 48, "lattice_thermal_diffusivity_mm2_per_s": 0.4, "isochoric_heat_capacity_MJ_per_m3_K": 1.44, "heat_carriers": {"median_free_path_nm": 10, "median_speed_km_per_s": 1.4, "median_lifetime_ps": 7.9, "percent_of_heat_capacity_that_carries_half_the_heat": 0.66}, "frequency_below_which_heat_is_carried_cm-1": {"50%": 24, "90%": 105}, "percent_of_heat_by_frequency_cm-1": {"0 to 20": 36, "20 to 40": 29, "40 to 60": 13, "60 to 80": 8, "80 to 100": 3, "100 to 120": 4, "120 to 140": 1, "140 to 160": 0, "160 to 180": 0, "180 to 200": 2, "over 200": 4}, "percent_of_heat_by_branch": {"1": 27, "2": 16, "3": 14, "4": 4, "5": 5, "6": 5, "7 to 36": 28}, "modes_that_carry_the_most_heat": [{"branch": 3, "at": "q = (0, 0, 1/7)", "equivalent_wavevectors": 2, "frequency_cm-1": 20, "speed_km_per_s": 2.8, "lifetime_ps": 30, "percent_of_heat": 4.3}, {"branch": 3, "at": "q = (1/7, 0, 0)", "equivalent_wavevectors": 2, "frequency_cm-1": 17, "speed_km_per_s": 3.1, "lifetime_ps": 30, "percent_of_heat": 4.0}, {"branch": 1, "at": "q = (1/7, 1/13, 0)", "equivalent_wavevectors": 4, "frequency_cm-1": 12, "speed_km_per_s": 1.5, "lifetime_ps": 54, "percent_of_heat": 2.9}, {"branch": 1, "at": "q = (1/7, 0, 1/7)", "equivalent_wavevectors": 4, "frequency_cm-1": 12, "speed_km_per_s": 1.4, "lifetime_ps": 47, "percent_of_heat": 2.7}, {"branch": 1, "at": "q = (1/7, 0, 0)", "equivalent_wavevectors": 2, "frequency_cm-1": 10, "speed_km_per_s": 1.8, "lifetime_ps": 59, "percent_of_heat": 2.7}, {"branch": 2, "at": "q = (1/7, 0, 0)", "equivalent_wavevectors": 2, "frequency_cm-1": 10, "speed_km_per_s": 1.8, "lifetime_ps": 55, "percent_of_heat": 2.5}, {"branch": 1, "at": "q = (0, 1/13, 0)", "equivalent_wavevectors": 2, "frequency_cm-1": 10, "speed_km_per_s": 1.9, "lifetime_ps": 47, "percent_of_heat": 2.5}, {"branch": 1, "at": "q = (0, 0, 1/7)", "equivalent_wavevectors": 2, "frequency_cm-1": 12, "speed_km_per_s": 1.8, "lifetime_ps": 37, "percent_of_heat": 2.2}], "heat_capacity_weighted_anharmonic_linewidth_percent_of_frequency": 6.5, "cubic_forces_at_classical_thermal_displacements_percent_of_harmonic": 28, "four_phonon_percent_of_heat_carrying_phonons_scattering": 21, "tunnelling_percent_of_conductivity": 22}, "ground_state": {"method": "r²SCAN+rVV10", "program": "dft", "energy_above_hull_meV_per_atom": 65, "magnetic_order": "none"}, "notes_on_the_results": {"notes": ["The conductivity would be 25% higher without four-phonon scattering, and unchanged in the relaxation-time approximation.", "Our own correction for the longest sound waves, which phono3py's mesh samples poorly, gives 12% of the conductivity.", "The grains' walls are taken to scatter every phonon. The conductivity in grains includes 0.12 W/(m K) of tunnelling, which was calculated again with the walls' scattering added to the modes' widths. The values by axis within one grain include tunnelling.", "Tunnelling isn't calculated again for the mean values without four-phonon scattering and with one isotope of each element, but is held at 0.12 W/(m K).", "By the fitted force constants, the lowest optical mode at Γ is 24 cm⁻¹, moving the atoms mostly along b, with 94% of its kinetic energy on In; and the lowest mode of the waves that double the cell, at q = (1/2, 0, 0), is 25 cm⁻¹, moving the atoms mostly along b, with 77% of its kinetic energy on In and 19% on Sb. Under 40 cm⁻¹ the fit can be off by tens of cm⁻¹, and can hide a weak instability. A mode can be low because its atoms are heavy, so these shares needn't show which atom is held most loosely.", "At 300 K its phonons are strongly damped. Heat then also shifts their frequencies, which is left out, and can change the value by a third or more.", "A separate calculation of its harmonic spectrum, by frozen waves, found no imaginary mode at its own wavevectors.", "The remaining notes are on the crystal's structure and ground state.", "In r²SCAN+rVV10, a gap as narrow as this crystal's is often half the real one, or less."]}, "run_times": {"this_property": ["Drawing of randomly displaced supercells: 1 s on 4 vCPUs (AMD EPYC).", "r²SCAN+rVV10 single point, 122 runs: from 13 s (36 atoms, 18 k-points) to 84 s (60 atoms, 40 k-points) on 16 vCPUs (AMD EPYC), summing to 65 min.", "r²SCAN DFPT permittivity and Born charges with their ground state (12 atoms, 120 k-points, further k-points of its own for the field's response): 2.0 min on 16 vCPUs (AMD EPYC).", "phono3py and FourPhonon, phonon Boltzmann transport with three-phonon scattering and randomly sampled four-phonon processes, after a fit of force constants to given forces (12 atoms, 637 three-phonon q-points): 2.3 min on 16 vCPUs (AMD EPYC).", "Together these used 18 vCPU-hours."]}}